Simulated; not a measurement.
{"formula": "La3CdFe4O12", "space_group": "Pm", "property": "altermagnetism and spin splitting", "method": {"name": "r²SCAN+U (U = 2.5 eV on Fe)", "program": "dft", "known_error": "Its classing of a given order agreed with a second analysis for all 137 antiferromagnets in our tests, so it is as sure as the calculated order and structure."}, "notes": ["The remaining notes are on the crystal's structure and ground state.", "r²SCAN+U can choose the wrong magnetic order, or give one to a crystal that really has none."], "caution": "The crystal's structure or ground state is in some doubt; see the notes after the results.", "values": {"is_altermagnet": false, "largest_spin_moment_within_a_sphere_μB": 3.8, "best_other_order_less_best_altermagnet_meV_per_magnetic_atom": -28}, "structure": {"cell": {"a": 5.477, "b": 7.894, "c": 5.476, "beta": 90.9}, "sites": [["La", "1a", 0, 0, 0], ["La", "1a", 0.491, 0, 0.5007], ["La", "1b", 0.5072, 0.5, 0.5517], ["Cd", "1b", 1.0018, 0.5, 0.0456], ["Fe", "2c", 0.4983, 0.2554, 0.0274], ["Fe", "2c", 1.0001, 0.2556, 0.5229], ["O", "1a", 0.5636, 0, 0.0054], ["O", "1a", 0.9378, 0, 0.5551], ["O", "1b", 0.059, 0.5, 0.4686], ["O", "1b", 0.4159, 0.5, 0.0317], ["O", "2c", 0.2214, 0.199, 0.2469], ["O", "2c", 0.2893, 0.2278, 0.7359], ["O", "2c", 0.7036, 0.2672, 0.3217], ["O", "2c", 0.7922, 0.3015, 0.8188]], "relaxed_in": "r²SCAN+U (U = 2.5 eV on Fe)", "starting_structure": "a calculated one from the Materials Project"}, "ground_state": {"method": "r²SCAN+U", "program": "dft", "energy_above_hull_meV_per_atom": 23, "magnetic_order": "antiferromagnetic"}, "notes_on_the_results": {"notes": ["In the calculated order, spins are parallel out to 3.83 Å, and opposed in all of the Fe2–Fe2 pairs at 3.86 Å and in all of the Fe1–Fe1 pairs at 3.86 Å. An element's sites are numbered as they come in the structure. The real crystal's pattern can be another.", "It isn't an altermagnet, since a translation takes one spin's atoms to the other's, which makes the two spins' bands the same at every k-point. Of the orders that were searched, the best altermagnet lies 28 meV per Fe higher. That compares the best order of each sort on the structure and k-points of the search's rougher runs, and so leaves out what each gains by relaxing.", "The remaining notes are on the crystal's structure and ground state.", "The ground state's Fermi level lies about 0.4 eV below a gap of about 1.5 eV, with 2 holes between them for every 40 atoms. A functional without exact exchange, or a high symmetry, can spread out a carrier that the real crystal traps.", "The crystal comes out as a metal with its U, which suits insulators: a U favours moments, and an order of charges or orbitals that would open a gap can be missed."]}}